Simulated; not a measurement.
{"formula": "BaSr2GaO4F", "space_group": "I4/mcm", "property": "Bader charges", "method": {"name": "r²SCAN, with Bader's analysis of the density", "program": "our DFT code", "known_error": "In our tests on over 100 crystals, our DFT code's and VASP's mean charges of an element differed by 0.01 e in the median, and by about 0.3 e at most, in perchlorates, where our DFT code's match a calculation with all the electrons."}, "notes": ["A Bader charge is not an oxidation state: in a salt it's usually smaller, and in an alloy it also counts how the atoms share the space.", "Our own script averages the atoms' charges, and gives any maximum of the density on a bond between two like atoms of a non-metal or metalloid to those atoms.", "The remaining notes are on the crystal's structure and ground state.", "The gap in r²SCAN is typically 20 to 30% too narrow, by our tests."], "structure": {"cell": {"a": 6.904, "c": 11.424}, "sites": [["Ba", "4a", 0, 0, 0.25], ["Sr", "8h", 0.1676, 0.6676, 0], ["Ga", "4b", 0, 0.5, 0.25], ["O", "16l", 0.1432, 0.6432, 0.3576], ["F", "4c", 0, 0, 0]], "relaxed_in": "r²SCAN", "starting_structure": "a calculated one from the Materials Cloud three-dimensional crystals database, as copied in the data set Massive Atomic Diversity"}, "values": {"mean_charges_e": {"Ba": 1.59, "Sr": 1.6, "Ga": 1.79, "O": -1.43, "F": -0.87}, "mean_basin_volumes_Å3": {"Ba": 22.9, "Sr": 15.6, "Ga": 9.0, "O": 15.0, "F": 13.0}}, "ground_state": {"method": "r²SCAN", "program": "our DFT code", "energy_above_hull_meV_per_atom": 0, "magnetic_order": "none"}, "run_times": {"this_property": ["Our DFT code, r²SCAN single point with Bader charges (18 atoms, 144 k-points): 20 s on 4 vCPUs (AMD EPYC)."]}}